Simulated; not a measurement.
{"formula": "Rh3Pt3B2", "space_group": "Cmcm", "property": "relaxed structure and formation energy", "method": {"name": "r²SCAN", "program": "our DFT code", "known_error": "On alloys and other crystals with few anions or none in our tests, it missed measured formation enthalpies by 0.05 eV per atom and volumes by 1.5% on average. Its competing phases and elements may have used any of our builds. Put on one zero, their energies agreed within 0.13 meV per atom in nine of ten, but about one magnetic run in fifty ended in another state."}, "notes": ["A learned potential took the relaxation's first steps, and DFT finished it. No distortion of lower symmetry was looked for, except any that an order of spins or orbitals brings, so the crystal may be unstable against one.", "The values with spin–orbit coupling rest on a further run, with no atom moved. All the others leave it out. In our tests on six compounds, our DFT code and VASP differed by 0.01 eV per atom on average in the coupling's effect on the formation energy.", "The hull is built from a list of measured and predicted phases of these elements, in the same method. Most of those were relaxed by a learned potential and then loosely by DFT, which in a few left the potential's cell as it was.", "In our tests the cohesive energies of 22 transition metals missed by 0.4 eV per atom on average, and a compound carries its elements' errors in proportion.", "The states at the Fermi level are averaged over about 0.1 eV.", "A label such as Rh1 counts that element's sites, in the structure's order.", "The formation energy is relative to fcc Rh, fcc Pt and α-rhombohedral B.", "Our list of phases has no other structure of this formula, so none was compared."], "structure": {"cell": {"a": 3.577, "b": 10.56, "c": 10.918}, "sites": [["Rh", "4c", 0, 0.1585, 0.25], ["Rh", "8f", 0, 0.1545, 0.5025], ["Pt", "4c", 0, 0.8502, 0.25], ["Pt", "8f", 0, 0.491, 0.6255], ["B", "8f", 0, 0.3091, 0.1161]], "relaxed_in": "r²SCAN", "before_relaxation": {"source": "a calculated one from the Alexandria database", "space_group": "Cmcm", "cell": {"a": 3.609, "b": 10.59, "c": 11.06}, "sites": [["Rh", "4c", 0, 0.1577, 0.25], ["Rh", "8f", 0, 0.154, 0.5032], ["Pt", "4c", 0, 0.8505, 0.25], ["Pt", "8f", 0, 0.4907, 0.6253], ["B", "8f", 0, 0.3088, 0.1167]]}}, "values": {"formation_energy_eV_per_atom": -0.234, "energy_above_hull_meV_per_atom": 54, "cohesive_energy_eV_per_atom": 5.95, "band_gap_eV": 0.0, "states_at_fermi_level_per_eV_per_atom": 0.65, "unenhanced_sommerfeld_coefficient_mJ_per_K2_per_mol_of_atoms": 1.54, "density_g_per_cm3": 14.74, "volume_Å3_per_atom": 12.89, "magnetic_order": "none", "formation_energy_with_spin_orbit_eV_per_atom": -0.222, "band_gap_with_spin_orbit_eV": 0.0, "states_at_fermi_level_with_spin_orbit_per_eV_per_atom": 0.66, "dimensions_of_bonding": 3, "is_polar": false, "nearest_neighbours_Å": {"Rh–B": 2.08, "Pt–B": 2.11}, "neighbours": {"Rh1": "2 B at 2.16 Å (85° apart), 6 Pt (2 at 2.70 and 4 at 2.75 Å) and 2 Rh at 2.76 Å", "Rh2": "3 B (1 at 2.08 and 2 at 2.21 Å), 3 Rh (2 at 2.70 and 1 at 2.76 Å) and 5 Pt (1 at 2.70, 2 at 2.74 and 2 at 2.83 Å)", "Pt1": "4 B at 2.35 Å, 4 Rh at 2.70 Å and 4 Pt at 2.80 Å", "Pt2": "1 B at 2.11 Å, 4 Pt (1 at 2.72, 1 at 2.75 and 2 at 2.80 Å) and 6 Rh (2 at 2.74, 2 at 2.75 and 2 at 2.83 Å)", "B": "4 Rh (1 at 2.08, 1 at 2.16 and 2 at 2.21 Å) and 3 Pt (1 at 2.11 and 2 at 2.35 Å)"}, "lowest_mixture_of_other_formulas": [{"formula": "RhPtB", "space_group": "Pnma", "share_of_atoms": 0.75, "formation_energy_eV_per_atom": -0.374, "structure_is_from": "our own calculations"}, {"formula": "RhPt", "space_group": "I4_1/amd", "share_of_atoms": 0.25, "formation_energy_eV_per_atom": -0.029, "structure_is_from": "Alexandria"}], "energy_above_that_mixture_meV_per_atom": 54}, "notes_on_the_results": {"notes": ["No lower state came from starting with parallel or opposed spins."]}, "run_times": {"relaxation_and_ground_state": ["The learned potential PET-MAD, first guess at the structure, which DFT may not use (16 atoms): 12 s on 4 vCPUs (AMD EPYC).", "Our DFT code, r²SCAN single point, 2 runs (16 atoms): 9 s (180 k-points, light settings) and 55 s (81 k-points, spin-polarised) on 4 vCPUs.", "Our DFT code, r²SCAN single point, 10 runs: from 8 s (16 atoms, 180 k-points, spin-polarised, light settings) to 33 s (32 atoms, 90 k-points, spin-polarised, light settings) on 16 vCPUs, summing to 2.8 min.", "Our DFT code, r²SCAN relaxation, 2 runs (16 atoms): 20 s (180 k-points, 7 steps) and 44 s (450 k-points, 4 steps) on 16 vCPUs (Intel Xeon).", "Our DFT code, r²SCAN single point with band energies (16 atoms, 216 k-points, bands at 206 k-points): 21 s on 16 vCPUs (Intel Xeon).", "Our DFT code, r²SCAN single point with density of states (16 atoms, 96 k-points, 768-point k-mesh for the density of states): 15 s on 16 vCPUs (Intel Xeon).", "Our DFT code, r²SCAN+SOC single point with density of states (16 atoms, 96 k-points, 768-point k-mesh for the density of states): 50 s on 16 vCPUs (Intel Xeon).", "Together these used 90 vCPU-minutes."]}}